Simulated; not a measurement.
{"formula": "Sc4Au5Zn", "space_group": "P4/mmm", "property": "optical response and colour of a metal", "method": {"name": "r²SCAN", "program": "dft", "known_error": "In our tests on 21 metals, its reflectance near 633 nm missed the measured one by 4 percentage points in the median, but by 19 to 28 in copper, TiN and AuAl₂, and in an earlier test by 38 in VN."}, "notes": ["The spectrum is that of independent particles, without local fields or spin–orbit coupling. The free electrons' damping isn't calculated, but taken as 0.1 eV. The transitions between bands are smeared by 0.1 eV, and their lifetimes, which would smooth peaks and dips, are left out.", "A reflectance is a flat surface's at normal incidence, and the colour is that of its mirror reflection in daylight. They and ε are means over polarisations. The film is free-standing and has that mean ε, and the sunlight is AM1.5G. The sphere is far smaller than the wavelength, and a value for a range is a mean over photon energy.", "r²SCAN puts the filled d bands of Au too high, so any transitions from them begin too low, in a true metal by some tenths of an eV.", "The lowest plasmon is taken as the first energy at which ε₁ rises through zero with an ε₂ under 2, or under 5 if that zero is sharp. The strongest peak of energy loss can lie far higher. Over 8 eV ε₁ often grazes zero, so the plasmon can be many eV wide, and another zero could have counted. Its energy hasn't been tested against measurement."], "structure": {"cell": {"a": 3.361, "c": 16.492}, "sites": [["Sc", "2g", 0, 0, 0.1031], ["Sc", "2g", 0, 0, 0.3115], ["Au", "1c", 0.5, 0.5, 0], ["Au", "2h", 0.5, 0.5, 0.2053], ["Au", "2h", 0.5, 0.5, 0.4092], ["Zn", "1b", 0, 0, 0.5]], "relaxed_in": "r²SCAN", "starting_structure": "a calculated one from the Alexandria database"}, "values": {"unscreened_plasma_energy_of_free_electrons_eV": 4.71, "least_unscreened_plasma_energy_over_polarisations_eV": 3.56, "polarisation_of_plasmon_and_onset": "across c", "lowest_plasmon_eV": 11.96, "interband_onset_eV": null, "reflectance_percent": {"450 nm": 38, "550 nm": 51, "633 nm": 51, "650 nm": 52}, "permittivity_at_633_nm": {"ε1": -2.1, "ε2": 11}, "interband_ε2": {"0.5 eV": 104, "0.75 eV": 35, "1 eV": 18, "1.25 eV": 14, "1.5 eV": 12, "2 eV": 11, "3 eV": 9.5, "5 eV": 7.1}, "plasmonic_quality_−ε1/ε2_at_633_nm": 0.19, "colour_CIELAB": {"L*": 76, "a*": -4, "b*": 11, "C*": 12}, "sunlight_absorbed_by_an_opaque_piece_percent": 40, "daylight_through_a_10_nm_film_percent": 35, "width_of_hyperbolic_range_eV": 0.0, "absorption_of_a_small_sphere_in_water_um2_per_um3": {"400 to 700 nm": 24, "700 to 1350 nm": 7.6}, "mean_interband_ε2_from_800_to_2500_nm": 30}, "ground_state": {"method": "r²SCAN", "program": "dft", "energy_above_hull_meV_per_atom": 53, "magnetic_order": "none"}, "notes_on_the_results": {"notes": ["The free electrons' plasma energy is 4.71 eV (5.2 across c and 3.6 along c). The plasmon is given for light polarised across c, where the crystal conducts best. That polarisation's ε₁ first rises through zero at 1.93 eV, but with an ε₂ of 13 that is too damped to count as a plasmon. The lowest zero that is sharp, or has little loss, is the plasmon at 11.96 eV.", "Up to 8 eV, the mean ε₂ of the transitions between bands has a local peak of 11 at 5.5 eV. For light polarised across c, the ε₂ of the transitions between bands is already over 1 at 0.3 eV, the lowest energy that is looked at, so no onset is given. A clear window, in which it stays under 1 just above the plasmon, is looked for only where the plasmon lies under 5 eV.", "At 633 nm, by axis, ε is 0.28 + 13i across c and −6.9 + 8.6i along c. Depending on the polarisation, it reflects 46% across c and 62% along c, a contrast of 16 points.", "Between 0.5 and 5 eV, a small sphere of it in water absorbs with its most prominent peak at 4.66 eV, where its cross-section for each volume is 47 μm² per μm³ and ε is 0.96 + 6.9i for the polarisation that absorbs most. The sphere's plasmon needs ε₁ near −3.5 and a small ε₂.", "From 3.03 eV to 3.40 eV, ε₁ is negative for one polarisation and positive for another, and that is the widest of several such stretches. But to count as hyperbolic it has to be larger in size than ε₂ in both, and no such range is 0.05 eV wide. Within that stretch it comes nearest at 3.16 eV, where ε is −0.48 + 9.9i across c and 2.4 + 7.0i along c."]}, "run_times": {"this_property": ["r²SCAN single point with independent-particle optics (10 atoms, 324 k-points, 162-point k-mesh for the optics, 153 bands, k·p interpolation between the k-points): 83 s on 4 vCPUs (AMD EPYC)."]}}